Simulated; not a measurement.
{"material": "amorphous SiO₂/largely crystalline HfO₂ with an oxide layer of 75% Sc and 25% Mo", "family": "dipole layers between amorphous silica and largely crystalline hafnia", "design": {"dopant": "Sc", "codopant": "Mo", "share": 25}, "added_cations_1e14_per_cm2": {"Mo": 1.81, "Sc": 5.44}, "method": "Learned potentials made this structure. NEP89 quenched the two films, and PET-MAD relaxed them, and then, with every mass set to 25 u, melted the middle of the stack at 5000 K, held it at 3200 K for 4.5 ps, cooled it to 1400 K in 9 ps and then to 100 K, and relaxed it. r²SCAN at 500 eV (PAW, Γ point, dipole correction) then relaxed it for up to 12 steps, towards 0.12 eV/Å. Atoms tagged 0 stayed where the potentials put them, and those tagged 2 moved as one body. The undoped stacks' and crystalline oxides' values were calculated beforehand in the DFT code, with the same PAW files. A threshold shift is the vacuum step of a blank, which is the same stack with a layer of HfO₂, less this stack's.", "check_against_measurements": "This method missed its check: for six elements, differences between mean shifts were 0.32 V off, where 0.25 was allowed and predicting no change gives 0.44. That supports a large change's direction, and not its size. The other quantities are unchecked. No measured shift was compared for Mo. Measured with Sc alone, in other stacks: −0.05 V for a whole film of its oxide, with fixed charge taken out (Adachi et al., ECS Transactions 11(4), 157, 2007).", "limits": "There is no silicon channel, gate metal or fixed charge, and the layer was put at the interface by hand. The potentials have no explicit long-range electrostatics. PET-MAD's energies favour large dipoles more than r²SCAN's do, so it probably exaggerates differences between layers. The slab's free faces can set its gap. The melt's height is fixed by an assumed volume for each oxide, which the added thickness mostly repeats.", "note": "This is one small glass. Its step scatters from glass to glass by 0.6 to 1.2 V, depending on the layer, so only the mean of many is a prediction. A state's shares are as the DFT code divides it among the atoms, and another division would give other shares.", "zero_of_the_shifts": "The blank only adds HfO₂ to HfO₂, which should shift nothing, yet its vacuum step lies 0.26 ± 0.05 V from that of the stack with no layer, for an unknown cause. So the zero of these shifts is unsure by about that much, and those from the blank were mostly more negative than the measured ones. This layer's mean shift is negative from the blank and positive from the stack with no layer, so the calculation doesn't show which way it moves a threshold.", "threshold_shift_of_all_cells_V": {"mean": -0.052, "standard_error": 0.078, "cells": 125, "mean_from_the_stack_with_no_layer": 0.204}, "r2SCAN": {"vacuum_step_hafnia_less_silica_eV": -2.811, "slab_gap_eV": 2.167, "highest_filled_state_shares": {"O": 0.96, "Si": 0.03, "Hf": 0.0, "Sc": 0.01, "Mo": 0.0}, "lowest_empty_state_shares": {"O": 0.4, "Si": 0.0, "Hf": 0.03, "Sc": 0.02, "Mo": 0.54}, "threshold_shift_V": 1.35, "largest_force_left_eV_per_angstrom": 0.108, "dopants": {"Mo": {"effective_coordination_number": 3.82, "oxygen_bond_angstrom": 1.787, "share_of_its_oxygens_on_Si": 0.12, "share_of_its_oxygens_on_Hf": 0.38}, "Sc": {"effective_coordination_number": 4.87, "oxygen_bond_angstrom": 2.068, "share_of_its_oxygens_on_Si": 0.38, "share_of_its_oxygens_on_Hf": 0.46}}, "Si_O_Si_bridges": 43, "oxygens_on_one_Si": 10, "O_O_bonds": 0}, "structure_from_the_learned_potentials": {"cell_angstrom": [10.5, 10.5, 29.0], "elements": "O Si O O O O O O O O O O O Si Si Si O O Si Si O O O O Si Si O Si Si O Si O Si O O O O Si O Si Si O O O Si O O O O O Si O O O O O O O Si O Si O Si O O Si Si Si Si O O O Hf O O Hf Hf O O O O O O O O O O O O Hf O O O Hf O Hf O O O O O O Hf O Hf O O Hf Hf Hf O O Hf O O O Hf Hf O O O O Hf O Hf Hf O Hf O Hf O Hf O O Hf Hf O O O Hf O O O Hf Sc Sc O O Sc O O Sc Mo O O O O O O O O Sc O Sc Mo O O", "tags": "01100111000100001100110111110001100100111000001010010110000111100011001111121122222111212221111211212221112211212222112211212122112221122211121211111111111111111111111", "positions_angstrom": [[9.02, 7.674, 5.966], [9.487, 1.86, 12.214], [9.774, 8.443, 12.149], [6.569, 7.898, 8.576], [5.704, 0.952, 7.618], [8.886, 7.407, 9.946], [7.479, 9.39, 10.67], [2.448, 1.678, 9.751], [7.184, 9.766, 6.028], [5.627, 4.313, 5.4], [6.888, 3.154, 7.285], [0.324, 1.468, 11.314], [9.786, 10.264, 5.926], [10.114, 6.482, 6.304], [3.222, 9.884, 6.246], [6.782, 3.162, 5.656], [2.008, 8.78, 12.967], [10.162, 5.938, 12.027], [4.653, 4.762, 6.666], [9.652, 3.538, 5.941], [5.58, 5.961, 10.212], [0.967, 7.2, 10.374], [3.261, 10.345, 7.798], [6.05, 2.686, 9.616], [6.07, 5.59, 11.721], [2.21, 7.903, 9.672], [1.877, 9.5, 9.662], [10.038, 7.295, 11.048], [9.175, 4.836, 8.563], [6.327, 1.685, 5.166], [5.993, 0.391, 6.094], [8.11, 1.847, 11.321], [3.725, 1.038, 15.347], [0.166, 2.249, 5.799], [3.303, 5.57, 6.241], [9.721, 3.455, 12.554], [5.41, 5.811, 7.632], [2.508, 6.942, 6.658], [8.625, 7.708, 14.286], [6.703, 2.644, 11.103], [7.892, 8.6, 9.339], [2.224, 7.022, 8.251], [3.272, 8.268, 6.166], [9.987, 6.098, 7.896], [8.67, 9.215, 6.457], [1.891, 0.118, 5.625], [0.631, 9.052, 15.258], [4.352, 3.371, 7.502], [6.889, 4.166, 11.62], [10.084, 5.055, 5.494], [0.534, 0.724, 6.328], [9.748, 4.373, 9.985], [1.067, 7.062, 5.947], [3.703, 7.474, 16.152], [4.286, 7.982, 13.524], [8.748, 9.251, 8.078], [8.274, 3.358, 5.085], [9.363, 3.619, 7.524], [5.638, 2.512, 8.091], [1.431, 3.841, 11.213], [4.278, 1.164, 12.506], [3.428, 7.849, 10.796], [10.409, 4.421, 11.455], [4.597, 10.316, 5.526], [0.81, 0.624, 7.958], [6.348, 6.304, 8.832], [1.75, 2.238, 11.131], [3.453, 8.634, 12.237], [2.168, 0.381, 8.848], [7.698, 5.417, 8.827], [4.155, 10.109, 12.054], [2.863, 1.909, 12.251], [0.021, 7.266, 17.957], [3.798, 2.118, 16.485], [7.168, 5.938, 20.055], [1.891, 0.679, 23.483], [1.747, 9.869, 19.756], [8.583, 6.063, 17.917], [3.64, 7.078, 23.914], [3.64, 9.885, 23.855], [7.139, 9.887, 23.863], [7.142, 1.828, 23.913], [3.641, 4.636, 23.86], [5.073, 1.27, 19.095], [3.655, 9.025, 20.136], [0.082, 5.998, 19.562], [8.881, 4.682, 21.907], [7.122, 8.696, 20.241], [8.89, 7.404, 22.099], [8.89, 0.682, 23.485], [5.389, 9.93, 21.901], [10.434, 0.644, 19.651], [5.445, 3.651, 18.232], [3.627, 2.496, 18.398], [0.153, 8.682, 20.325], [1.891, 5.93, 23.487], [6.409, 5.854, 15.2], [2.262, 1.059, 18.829], [8.88, 9.931, 21.901], [4.835, 5.339, 12.747], [7.139, 4.638, 23.868], [5.39, 4.682, 21.906], [5.392, 0.681, 23.486], [0.789, 4.071, 15.544], [5.339, 5.02, 19.76], [5.307, 8.991, 18.111], [3.64, 1.826, 23.913], [0.142, 3.267, 22.387], [6.951, 2.287, 18.57], [1.832, 4.908, 19.748], [1.888, 4.678, 21.904], [7.095, 3.428, 20.236], [3.643, 8.516, 22.384], [1.892, 2.151, 22.095], [5.391, 7.403, 22.101], [1.888, 9.927, 21.9], [3.712, 7.537, 18.159], [8.833, 4.786, 19.674], [0.138, 9.886, 23.852], [0.142, 7.078, 23.913], [9.038, 8.628, 18.24], [7.11, 8.201, 16.536], [0.141, 8.515, 22.383], [8.825, 3.143, 18.331], [7.141, 3.272, 22.39], [8.955, 9.817, 19.82], [7.142, 7.08, 23.915], [3.642, 3.267, 22.387], [0.131, 3.54, 20.236], [4.656, 6.173, 14.513], [0.142, 1.827, 23.912], [8.889, 5.932, 23.49], [5.393, 2.154, 22.101], [3.468, 6.144, 19.765], [5.53, 10.005, 19.803], [5.392, 5.931, 23.491], [8.891, 2.155, 22.099], [0.14, 4.636, 23.858], [1.914, 6.047, 17.661], [0.272, 2.196, 18.428], [3.618, 3.603, 20.214], [1.891, 7.401, 22.097], [4.39, 10.064, 15.842], [7.14, 8.52, 22.387], [8.152, 6.535, 15.722], [7.71, 8.589, 12.544], [1.83, 3.552, 18.227], [1.816, 6.558, 14.402], [0.246, 0.504, 15.04], [6.886, 0.672, 16.854], [3.43, 4.824, 15.526], [2.657, 8.816, 14.923], [1.757, 5.423, 15.83], [4.603, 1.414, 14.077], [6.95, 6.843, 12.25], [1.768, 8.55, 18.223], [7.428, 0.635, 19.589], [10.423, 1.332, 16.758], [5.565, 1.818, 11.863], [5.409, 6.4, 18.248], [6.751, 9.756, 14.42], [7.14, 7.386, 18.581], [2.284, 0.483, 14.923], [0.073, 7.698, 13.928], [6.258, 9.725, 16.071], [10.367, 6.562, 16.083], [9.504, 0.957, 13.54]]}, "structure_after_r2SCAN": {"cell_angstrom": [10.5, 10.5, 29.0], "elements": "O Si O O O O O O O O O O O Si Si Si O O Si Si O O O O Si Si O Si Si O Si O Si O O O O Si O Si Si O O O Si O O O O O Si O O O O O O O Si O Si O Si O O Si Si Si Si O O O Hf O O Hf Hf O O O O O O O O O O O O Hf O O O Hf O Hf O O O O O O Hf O Hf O O Hf Hf Hf O O Hf O O O Hf Hf O O O O Hf O Hf Hf O Hf O Hf O Hf O O Hf Hf O O O Hf O O O Hf Sc Sc O O Sc O O Sc Mo O O O O O O O O Sc O Sc Mo O O", "tags": "01100111000100001100110111110001100100111000001010010110000111100011001111121122222111212221111211212221112211212222112211212122112221122211121211111111111111111111111", "positions_angstrom": [[9.02, 7.674, 5.966], [9.43, 1.873, 12.133], [9.643, 8.417, 12.159], [6.569, 7.898, 8.576], [5.704, 0.952, 7.618], [8.799, 7.401, 9.959], [7.424, 9.4, 10.654], [2.434, 1.701, 9.728], [7.184, 9.766, 6.028], [5.627, 4.313, 5.4], [6.888, 3.154, 7.285], [0.295, 1.497, 11.273], [9.786, 10.264, 5.926], [10.114, 6.482, 6.304], [3.222, 9.884, 6.246], [6.782, 3.162, 5.656], [1.824, 8.641, 12.92], [10.136, 5.952, 12.01], [4.653, 4.762, 6.666], [9.652, 3.538, 5.941], [5.541, 5.921, 10.182], [0.87, 7.255, 10.315], [3.261, 10.345, 7.798], [5.962, 2.697, 9.632], [5.913, 5.538, 11.714], [2.17, 7.896, 9.658], [1.907, 9.509, 9.685], [9.971, 7.313, 11.031], [9.175, 4.836, 8.563], [6.327, 1.685, 5.166], [5.993, 0.391, 6.094], [8.074, 1.887, 11.228], [3.506, 0.912, 15.24], [0.166, 2.249, 5.799], [3.303, 5.57, 6.241], [9.678, 3.456, 12.522], [5.41, 5.811, 7.632], [2.508, 6.942, 6.658], [8.43, 7.611, 14.248], [6.615, 2.598, 11.105], [7.864, 8.619, 9.323], [2.224, 7.022, 8.251], [3.272, 8.268, 6.166], [9.987, 6.098, 7.896], [8.67, 9.215, 6.457], [1.891, 0.118, 5.625], [0.427, 8.936, 15.196], [4.352, 3.371, 7.502], [6.71, 4.096, 11.712], [10.084, 5.055, 5.494], [0.534, 0.724, 6.328], [9.745, 4.373, 9.983], [1.067, 7.062, 5.947], [3.38, 7.32, 16.118], [4.082, 7.884, 13.559], [8.748, 9.251, 8.078], [8.274, 3.358, 5.085], [9.363, 3.619, 7.524], [5.638, 2.512, 8.091], [1.421, 3.859, 11.235], [4.21, 1.08, 12.472], [3.346, 7.757, 10.812], [10.396, 4.429, 11.447], [4.597, 10.316, 5.526], [0.81, 0.624, 7.958], [6.348, 6.304, 8.832], [1.729, 2.256, 11.101], [3.298, 8.542, 12.245], [2.168, 0.381, 8.848], [7.698, 5.417, 8.827], [3.995, 10.021, 12.088], [2.843, 1.906, 12.215], [-0.306, 7.105, 17.895], [3.496, 1.961, 16.406], [6.816, 5.747, 19.935], [1.508, 0.487, 23.373], [1.362, 9.704, 19.646], [8.252, 5.877, 17.806], [3.257, 6.886, 23.804], [3.257, 9.692, 23.745], [6.756, 9.694, 23.753], [6.759, 1.636, 23.803], [3.258, 4.443, 23.75], [4.698, 1.085, 18.995], [3.28, 8.845, 20.023], [-0.281, 5.811, 19.485], [8.498, 4.49, 21.797], [6.757, 8.493, 20.134], [8.507, 7.211, 21.989], [8.507, 0.489, 23.375], [5.006, 9.738, 21.792], [10.048, 0.447, 19.503], [5.087, 3.471, 18.138], [3.261, 2.32, 18.304], [-0.227, 8.498, 20.216], [1.508, 5.737, 23.377], [6.115, 5.729, 15.155], [1.884, 0.904, 18.748], [8.497, 9.738, 21.791], [4.612, 5.301, 12.673], [6.756, 4.445, 23.758], [5.007, 4.489, 21.796], [5.009, 0.488, 23.377], [0.526, 3.922, 15.474], [4.981, 4.826, 19.661], [4.991, 8.803, 18.021], [3.258, 1.634, 23.803], [-0.242, 3.074, 22.277], [6.58, 2.09, 18.458], [1.476, 4.734, 19.645], [1.505, 4.485, 21.795], [6.722, 3.238, 20.137], [3.26, 8.323, 22.274], [1.508, 1.959, 21.986], [5.008, 7.21, 21.992], [1.505, 9.734, 21.79], [3.36, 7.371, 18.113], [8.474, 4.598, 19.546], [-0.244, 9.693, 23.743], [-0.241, 6.886, 23.803], [8.68, 8.448, 18.129], [6.775, 8.034, 16.41], [-0.242, 8.322, 22.273], [8.458, 2.948, 18.229], [6.758, 3.079, 22.28], [8.572, 9.629, 19.708], [6.759, 6.887, 23.806], [3.258, 3.074, 22.277], [-0.232, 3.35, 20.133], [4.366, 6.023, 14.472], [-0.24, 1.634, 23.802], [8.506, 5.74, 23.38], [5.01, 1.961, 21.991], [3.119, 5.963, 19.729], [5.174, 9.823, 19.694], [5.009, 5.738, 23.381], [8.508, 1.962, 21.989], [-0.243, 4.444, 23.748], [1.604, 5.891, 17.642], [-0.077, 2.025, 18.316], [3.245, 3.411, 20.117], [1.508, 7.208, 21.988], [4.145, 9.933, 15.761], [6.757, 8.328, 22.277], [7.888, 6.378, 15.602], [7.563, 8.532, 12.493], [1.475, 3.392, 18.114], [1.584, 6.369, 14.338], [0.05, 0.378, 14.922], [6.622, 0.518, 16.8], [3.166, 4.661, 15.526], [2.428, 8.703, 14.878], [1.494, 5.267, 15.785], [4.485, 1.326, 14.059], [6.778, 6.784, 12.269], [1.406, 8.408, 18.124], [7.044, 0.451, 19.514], [10.149, 1.173, 16.641], [5.553, 1.634, 11.839], [5.036, 6.214, 18.174], [6.564, 9.681, 14.336], [6.775, 7.191, 18.457], [2.078, 0.377, 14.768], [-0.122, 7.548, 13.881], [6.006, 9.588, 15.957], [10.11, 6.421, 16.028], [9.373, 0.932, 13.428]]}, "run_times": ["melt and quench of 2 cells with the learned potential PET-MAD, 64 runs (167 atoms): 2,486 to 5,265 s each on 4 vCPUs (AMD EPYC, Intel Xeon).", "r²SCAN relaxation, 127 runs (167 atoms): 100 to 968 s each on 16 vCPUs (AMD EPYC, Intel Xeon).", "HSE06 single point, 4 runs (167 atoms): 435 to 449 s each on 16 vCPUs (AMD EPYC)."]}